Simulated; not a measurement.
{"property": "migration barrier of a dopant or an impurity", "host": "GaP", "host_structure": "zinc-blende", "guest": "Br", "defect": "interstitial Br", "charge": -1, "unpaired_electrons": 0, "choice_of_charge": "A rough first look in r²SCAN tried the charges +1 and −1. This one was taken as the lowest of those over part of the gap. It needn't be the stable one at a given Fermi level.", "definition": "The highest point of the lowest path that was found on which the guest can travel without end in at least one direction, counted from the defect's lowest form (a form is a relaxed local minimum), at a fixed charge and spin. As for diffusion in equilibrium, the path needn't pass through that form, though a guest that starts there has to get out of it first. The guest may take a host atom's site while that atom stays beside it (within 3.3 Å for the lowest form, unless the path has a lower one, and about 4.7 Å on the way, or 0.3 Å more in the larger cell). It leaves out the energy to form the defect, and any trapping at others.", "method": "Plane-wave PAW DFT in our DFT code, on the host's r²SCAN lattice, with the supercell fixed and all atoms free. Forms were relaxed from many starts and joined by climbing-image elastic bands, in r²SCAN at 420 eV, in 64 sites with 2×2×2 k-points. The search then went on from its low forms and hops in 216 sites with one mean-value k-point. In all it took 117 relaxations and 81 bands in r²SCAN. r²SCAN's barrier is from single points on the deciding structures, at 520 eV with 2×2×2 k-points. HSE06's adds to each of those the change from r²SCAN to HSE06 in the 64-site cell, where both relaxed the forms and the bands. HSE06 had no search of its own. The barrier has no spin polarisation. Single points at 420 eV, with the searches' k-points, then tested the lowest form and the highest saddle against r²SCAN's triplet and, if that lay under 2.5 eV above, against a start with opposite spins. Warnings about magnetism can come from those. A charged cell has a uniform background, and no correction, which would nearly cancel in a barrier. There is no zero-point, thermal, spin–orbit or added dispersion term.", "known_errors": "Against measured barriers of interstitials, r²SCAN missed 13 in covalent semiconductors, mostly silicon, by 0.11 eV on average (at worst 0.75 too low); 5 of H, Li and He in TiO₂, SnO₂ and In₂O₃ by 0.42 eV on average (at worst 1.15 too low); and 10 loosely measured ones, most in nitrides, by 0.43 eV on average (at worst 1.15 too low). HSE06 did about as well. None was of a halogen or in HfO₂, ZrO₂ or Al₂O₃, and a measured barrier can include trapping or be along a harder direction. The search can miss a lower form or path. A second one, with other random starts and twice the effort, moved 3 of 97 barriers by over 0.1 eV. VASP, on the same structures, came within 0.02 eV of 18 r²SCAN barriers of closed-shell defects in hosts with a gap, on average, and 0.11 at worst.", "doubts": ["Some of these results are doubtful; see the notes after them."], "migration_barrier_eV": {"r2SCAN": 1.14, "HSE06": 1.02}, "r2SCAN_barrier_is_for_travel": "in all three dimensions", "directions": {"about": "These are r²SCAN's as relaxed, and those by extent count from form A. Directions and planes are in the conventional cell, and stand for their equivalents, which together may span more dimensions than one path does. All but the lowest had a lighter search, and so are upper bounds.", "r2SCAN_barriers_by_extent_of_travel_eV": {"in all three dimensions": 1.15}}, "path": {"about": "Structures and energies here are r²SCAN's as relaxed, before the final single points, and energies count from form A. A letter stands for all of a form's copies by symmetry, and a hop may be taken either way. Up to five of the lowest forms are listed, with those on the path. Other atoms than those named may lie well off their sites.", "forms": {"A": {"r2SCAN_energy_eV": 0.0, "is": "Br between the sites, with a displaced P atom 2.7 Å from it. Nearest to the guest are 1 Ga at 2.26 Å and 1 P at 2.73 Å."}, "B": {"r2SCAN_energy_eV": 0.06, "is": "Br between the sites, with a displaced P atom 2.9 Å from it. Nearest to the guest are 1 Ga at 2.42 Å, 2 Ga at 2.72 to 2.74 Å and 2 P at 2.76 to 2.90 Å."}, "C": {"r2SCAN_energy_eV": 0.15, "is": "Br between the sites. Nearest to the guest are 1 Ga at 2.44 Å and 2 P at 2.48 to 2.50 Å."}, "D": {"r2SCAN_energy_eV": 0.34, "is": "Br between the sites, with a displaced Ga atom 2.7 Å from it. Nearest to the guest are 1 P at 2.27 Å, 1 Ga at 2.66 Å and 1 P at 2.67 Å."}, "E": {"r2SCAN_energy_eV": 0.66, "is": "Br 1.0 Å from a site of P, with a displaced P atom 2.8 Å from it. Nearest to the guest are 1 Ga at 2.34 Å, 2 Ga at 2.75 to 2.76 Å and 1 P at 2.76 Å."}}, "hops": [{"hop": 1, "between": ["A", "A"], "largest_moves": "Br by 4.0 Å, P by 1.7 Å and P by 1.7 Å", "r2SCAN_energies_along_it_eV": [0.0, 0.13, 0.87, 1.15, 0.93, 0.41, 0.05, 0.0], "is_the_highest": true}], "a_sequence_of_hops_that_repeats": [1], "at_the_highest_saddle": "Nearest to the guest are 2 Ga at 2.40 Å, 3 P at 2.68 to 2.81 Å and 1 Ga at 2.69 Å."}, "r2SCAN_as_relaxed_by_sites_in_the_supercell_eV": {"64": 1.16, "216": 1.15, "64, for the larger cell's form and saddle": 1.07}, "structures": {"about": "The cells are the host's r²SCAN ones. The atoms are those within 4.5 Å of the guest, in Å from it, as r²SCAN relaxed them. The saddle needn't lie beside the lowest form.", "space_group": "F-43m (216)", "conventional_cell_ang": [[5.451, 0.0, 0.0], [0.0, 5.451, 0.0], [0.0, 0.0, 5.451]], "supercell_ang": [[0.0, -16.353, 0.0], [-16.353, 0.0, 0.0], [0.0, 0.0, -16.353]], "lowest_form": ["Br 0.00 0.00 0.00", "Ga 1.27 1.39 1.26", "P -1.62 -1.47 -1.63", "Ga -2.15 -2.01 0.57", "Ga 0.59 -2.00 -2.16", "Ga -2.14 0.73 -2.15", "P 2.28 -0.44 2.27", "P -0.58 2.40 2.24", "P 2.25 2.39 -0.59", "P -0.66 -3.19 2.02", "P 2.03 -3.19 -0.67", "P -3.33 -0.52 2.02", "Ga 0.72 -1.82 3.41", "Ga 3.42 -1.82 0.71", "P 2.03 -0.52 -3.34", "Ga -1.96 0.85 3.41", "P -3.32 2.17 -0.67", "P -0.66 2.17 -3.34", "Ga 3.42 0.85 -1.97", "Ga -1.96 3.56 0.70", "Ga 0.71 3.56 -1.98"], "highest_saddle": ["Br 0.00 0.00 0.00", "Ga 0.97 -0.40 2.15", "Ga 0.96 2.16 -0.44", "P -1.10 -2.39 0.51", "P -1.08 0.55 -2.40", "Ga -2.34 -0.93 -0.97", "P 2.53 0.88 0.85", "Ga -2.10 1.92 1.90", "P 1.87 -2.03 -2.06", "Ga 3.36 -0.70 -0.72", "P -0.73 0.66 3.37", "P -0.73 3.39 0.63", "P -3.50 0.55 0.53", "Ga 0.47 -3.49 -0.76", "Ga 0.47 -0.73 -3.52", "P 1.99 -2.13 3.31", "P 1.99 3.34 -2.16"]}, "notes_on_the_results": {"doubts": ["The lowest form's or the saddle's largest moves, in the smaller cell and then in HSE06, add up to over 0.8 Å, so HSE06's value is less sure."]}, "warnings_in_any_run_including_those_set_aside": {"cutoff_below_recommended": "The cutoff of 420 eV is below the recommended 500 eV.", "neb_end_point": "The last end point has a residual force of 0.0929 eV/Å, so the barrier from this end point is underestimated.", "lost_moment": "An atom or the cell lost its initial magnetic moment."}, "run_times": ["a first look at one charge, with several r²SCAN relaxations side by side, in our DFT code (65 atoms): 280 s on 16 vCPUs (AMD EPYC).", "a stretch of the search, which is many r²SCAN relaxations and elastic bands, in our DFT code, 7 runs (65 to 217 atoms): 2,768 to 6,743 s each on 16 vCPUs (AMD EPYC).", "r²SCAN single point, in our DFT code, 2 runs (65 atoms): 38 to 50 s each on 16 vCPUs (AMD EPYC).", "r²SCAN single point, at the higher cutoff and on the finer mesh, in our DFT code, 6 runs (217 atoms): 278 to 425 s each on 16 vCPUs (AMD EPYC, Intel Xeon).", "relaxations in r²SCAN and then in HSE06, in our DFT code, 3 runs (65 atoms): 168 to 345 s each on 16 vCPUs (AMD EPYC, Intel Xeon).", "elastic bands in r²SCAN and then in HSE06, with their ends' relaxations, in our DFT code, 3 runs (65 atoms): 940 to 1,431 s each on 16 vCPUs (AMD EPYC).", "HSE06 single point, in our DFT code (65 atoms): 127 s on 16 vCPUs (AMD EPYC).", "r²SCAN single points that test a closed shell against spin-polarised states, in our DFT code (217 atoms): 715 s on 16 vCPUs (AMD EPYC).", "r²SCAN and HSE06 single points that test a closed shell against spin-polarised states, in our DFT code, 2 runs (65 atoms): 770 to 813 s each on 16 vCPUs (AMD EPYC)."]}